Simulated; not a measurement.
{"formula": "Co3InSnS2", "space_group": "R-3m", "property": "self-trapping of a carrier as a small polaron", "of": {"carrier": "hole"}, "method": {"name": "r²SCAN supercell at one k-point, searched from several distortions in PBEsol, with the carrier's self-interaction avoided by taking its energy from an orbital of the distorted, neutral cell and its forces from a run with a twentieth of it", "program": "VASP 6.6.1, with our DFT code for the permittivities", "known_error": "In 34 cases in oxides and halides, of which only three were free holes, it agreed with measurement on whether a carrier traps itself."}, "notes": ["The values leave out spin–orbit coupling.", "The remaining notes are on the crystal's structure and ground state.", "r²SCAN puts the magnetic metals Cr, Fe and Co too low in energy beside many of their compounds, so this crystal's energy above the hull may be too high."], "caution": "The crystal's structure or ground state is in some doubt; see the notes after the results.", "structure": {"cell": {"a": 5.252, "c": 13.528}, "sites": [["Co", "9d", 0.5, 0, 0.5], ["In", "3a", 0, 0, 0], ["Sn", "3b", 0, 0, 0.5], ["S", "6c", 0, 0, 0.279]], "relaxed_in": "r²SCAN", "starting_structure": "a calculated one from the Materials Project"}, "values": {"trapping_energy_eV": 0.0}, "ground_state": {"method": "r²SCAN", "program": "our DFT code", "energy_above_hull_meV_per_atom": 34, "magnetic_order": "none"}, "notes_on_the_results": {"notes": ["The supercell has 56 atoms, and its images lie 10.5 Å apart. In that cell, at one mean-value k-point, away from Γ, VASP relaxed three starting distortions with PBEsol, in which none bound the hole, and then the likeliest of them with r²SCAN. In r²SCAN, at that k-point, the undistorted cell's highest filled orbital is 84% on Co, 6% on Sn and 6% on In, counting only what lies within spheres about the atoms.", "No self-trapped hole was found. From the likeliest starting structure it spread too far to count as localised in both functionals, even when the forces that it exerts on the atoms were artificially increased. So the trapping energy is given as 0. A large polaron, wider than the cell, isn't ruled out.", "A starting distortion around a single atom was calculated for Co and S, and for no other element. Co is kept low-spin, though a hole may really make it high-spin.", "The remaining notes are on the crystal's structure and ground state.", "In r²SCAN, a gap as narrow as this crystal's is often half the real one, or less."]}, "run_times": {"this_property": ["Our DFT code, r²SCAN single point (7 atoms, 108 k-points): 7 s on 4 vCPUs (AMD EPYC).", "Our DFT code, r²SCAN DFPT Γ-point phonons, permittivity and Born charges with their ground state (7 atoms, 7×7×7 k-mesh, further k-points of its own for the field's response): 45 s on 16 vCPUs (AMD EPYC)."]}}